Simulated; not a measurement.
{"formula": "Sr2LaIrO6", "space_group": "R-3", "property": "Bader charges", "method": {"name": "r²SCAN, with Bader's analysis of the density", "program": "our DFT code", "known_error": "In our tests on over 100 crystals, our DFT code's and VASP's mean charges of an element differed by 0.01 e in the median, and by about 0.3 e at most, in perchlorates, where our DFT code's match a calculation with all the electrons."}, "notes": ["A Bader charge is not an oxidation state: in a salt it's usually smaller, and in an alloy it also counts how the atoms share the space.", "Our own script averages the atoms' charges, and gives any maximum of the density on a bond between two like atoms of a non-metal or metalloid to those atoms.", "Electrons between the atoms, as in an electride, count as an atom's unless the density has a maximum there.", "The values leave out spin–orbit coupling.", "The remaining notes are on the crystal's structure and ground state.", "Without a U, r²SCAN can turn an insulating oxide or halide with moments into a metal.", "The magnetic orders were compared without spin–orbit coupling, which is strong on Ir, and can change which is lowest.", "r²SCAN can give a metal moments that are too large, or that the real one lacks, and can choose the wrong order."], "caution": "The crystal's structure or ground state is in some doubt; see the notes after the results.", "structure": {"cell": {"a": 6.058, "c": 13.977}, "sites": [["Sr", "6c", 0, 0, 0.2637], ["La", "3a", 0, 0, 0], ["Ir", "3b", 0, 0, 0.5], ["O", "18f", 0.0402, 0.4351, 0.2467]], "relaxed_in": "r²SCAN", "starting_structure": "a calculated one, made by putting other elements into a structure from the Materials Project or the Crystallography Open Database and relaxing it with the learned potential PET-OMat"}, "values": {"mean_charges_e": {"Sr": 1.62, "La": 2.07, "Ir": 2.06, "O": -1.23}, "mean_basin_volumes_Å3": {"Sr": 17.2, "La": 18.0, "Ir": 11.2, "O": 14.1}}, "ground_state": {"method": "r²SCAN", "program": "our DFT code", "energy_above_hull_meV_per_atom": 40, "magnetic_order": "ferromagnetic"}, "notes_on_the_results": {"notes": ["The remaining notes are on the crystal's structure and ground state.", "Another structure of this formula, one built by analogy with a form of Sr₂CeIrO₆, in space group P2_1/c, lies 6 meV per atom below the crystal.", "The Ir ions lie on a symmetry axis and, by a rough count from the net moment, may have their d level partly filled. Uniform strains that split it led to no clearly lower state, but no run started from a Jahn–Teller distortion that alternates from ion to ion. So r²SCAN could have missed a gap that needs such a distortion, or an order of the orbitals or charges.", "Spin–orbit coupling takes the ground state's density of states at the Fermi level from 0.17 to 0.20 per eV per atom.", "By the formula's charges, its Ir has four 5d electrons, and in an octahedron spin–orbit coupling usually leaves such an ion with no moment (J = 0). So the real crystal may well have no moments on Ir, and no order of them. In our tests K₂OsBr₆ and Ba₂YIrO₆ kept their moments even with the coupling, though both are really non-magnetic (Warzanowski et al., doi:10.1103/PhysRevB.108.125120, 2023; and Hammerath et al., arXiv:1707.06027, 2017)."]}, "run_times": {"this_property": ["Our DFT code, r²SCAN single point with Bader charges (10 atoms, 768 k-points, spin-polarised): 27 s on 16 vCPUs (AMD EPYC)."]}}